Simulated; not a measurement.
{"formula": "C4H8AgFN8", "space_group": "P-1", "property": "refractive index and optical absorption", "method": {"name": "r²SCAN+rVV10 by independent particles, moved to HSE06's gap, without excitons, local fields, phonons or spin–orbit coupling", "program": "dft", "known_error": "In our tests on three crystals of molecules or rare-gas atoms the refractive index was 6 to 9% too high, partly because their relaxed cells are denser than the measured ones."}, "notes": ["Local fields, which are strong in a molecule or a molecular ion, would lower the index most along its bonds, and can halve the birefringence.", "The onsets rest on HSE06's gap, which is too narrow in such crystals, and leave out excitons, which lower a real edge and so take back much of that error, or reverse it. In our two tests, that gap lay 0.3 and 0.4 eV above the measured edge of absorption.", "Coordinates of k are in the reciprocal axes of the conventional cell.", "The remaining notes are on the crystal's structure and ground state.", "r²SCAN+rVV10 puts Cu's and Ag's filled d levels too high, so such a compound's gap is typically 0.6 to 1.1 eV too narrow, and can close."], "structure": {"cell": {"a": 6.048, "b": 7.525, "c": 9.582, "alpha": 94.02, "beta": 95.78, "gamma": 98.25}, "sites": [["Ag", "2i", 0.1398, 0.3678, 0.4196], ["C", "2i", 0.1464, 0.8728, 0.3217], ["C", "2i", 0.2977, 0.5191, 0.7519], ["C", "2i", 0.3712, 0.3643, 0.1158], ["C", "2i", 0.395, 0.7827, 0.4872], ["N", "2i", 0.0314, 0.0443, 0.7024], ["N", "2i", 0.1216, 0.5245, 0.6898], ["N", "2i", 0.1612, 0.3916, 0.0753], ["N", "2i", 0.2059, 0.8396, 0.4565], ["N", "2i", 0.2574, 0.8242, 0.2158], ["N", "2i", 0.431, 0.2057, 0.0829], ["N", "2i", 0.4359, 0.2659, 0.4744], ["N", "2i", 0.4891, 0.4958, 0.8119], ["H", "2i", 0.0392, 0.2796, 0.0578], ["H", "2i", 0.0766, 0.0012, 0.7994], ["H", "2i", 0.1012, -0.004, 0.6183], ["H", "2i", 0.1119, 0.4995, 0.1251], ["H", "2i", 0.2143, 0.8566, 0.1154], ["H", "2i", 0.3174, 0.1059, 0.0264], ["H", "2i", 0.3791, 0.7452, 0.2307], ["H", "2i", 0.4049, 0.8157, 0.9047], ["F", "2i", 0.1658, 0.9015, 0.9437]], "relaxed_in": "r²SCAN+rVV10", "starting_structure": "a measured one from the Crystallography Open Database"}, "values": {"refractive_index_at_long_wavelengths": 1.76, "electronic_permittivity": 3.08, "refractive_index_at_589_nm": 1.79, "refractive_index_at_589_nm_by_polarisation": {"at 49° from b": 1.59, "at 46° from c": 1.67, "at 30° from a": 2.07}, "birefringence_at_long_wavelengths": 0.443, "birefringence_at_589_nm": 0.482, "abbe_number": 31, "onset_of_direct_absorption_at_1_per_μm_eV": 5.24, "onset_above_band_gap_eV": 0.12, "onset_of_direct_absorption_at_10_per_μm_eV": 5.27, "direct_absorption_at_589_nm_per_μm": 0, "efficiency_of_an_ideal_solar_cell_0.5_μm_thick_by_direct_absorption_percent": 0.0}, "ground_state": {"method": "r²SCAN+rVV10", "program": "dft", "energy_above_hull_meV_per_atom": 123, "magnetic_order": "none"}, "notes_on_the_results": {"notes": ["Every transition is moved up by 1.06 eV, which makes the least direct gap 5.24 eV, as in HSE06. The band gap in HSE06 is 5.12 eV, and without phonons nothing is absorbed between the two.", "The transition across r²SCAN+rVV10's least direct gap, at the zone-boundary point k = (0, 0.5, 0), is allowed: its Kane energy 2|p|²/m is 1.49 eV, as a mean over polarisations.", "Some polarisation reaches 1 per μm at 5.24 eV, and at 5.58 eV all of them do, a spread of 0.35 eV. The first polarisation lies at 47° from c and the last at 47° from a, 81° apart.", "Up to 12 eV, the mean ε₂, smoothed by 0.1 eV, has peaks of 1.0 at 5.4 eV, 4.9 at 6.3 eV, 2.7 at 8.0 eV and 2.0 at 9.3 eV."]}, "run_times": {"this_property": ["HSE06 single point with band energies (44 atoms, 12 k-points, bands at 6 k-points): 26 s on 16 vCPUs (Intel Xeon).", "r²SCAN+rVV10 single point with independent-particle optics (44 atoms, 40 k-points, 195 bands, k·p interpolation between the k-points): 24 s on 16 vCPUs (AMD EPYC).", "r²SCAN+rVV10 single point with independent-particle optics (44 atoms, 40 k-points, 1 k-point for the optics, 66 empty bands): 18 s on 16 vCPUs (AMD EPYC).", "Together these used 18 vCPU-minutes."]}}